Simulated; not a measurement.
{"formula": "KNaPb2As2", "space_group": "P3m1", "property": "spin–orbit splittings at the band edges", "method": {"name": "r²SCAN with spin–orbit coupling", "program": "dft", "known_error": "In our tests on 11 semiconductors with no atom heavier than tellurium, r²SCAN's split-off energies were typically 5% under the measured ones (in Carrier and Wei, arXiv:cond-mat/0403409), while its gaps are usually too narrow, and its spin splittings have had only one test against measurement (Sakano et al., arXiv:1205.3005)."}, "notes": ["The bands, and so the gap, were made self-consistent with spin–orbit coupling, with no atom moved.", "Coordinates of k are in the reciprocal axes of the conventional cell.", "The remaining notes are on the crystal's structure and ground state.", "The ground state's two gaps alone don't show whether spin–orbit coupling has inverted the bands.", "Without spin–orbit coupling, the gap in r²SCAN+rVV10 of a compound of Pb, Bi or Po can be far wider than the real one, as it is in PbTe and Bi₂Te₃.", "With spin–orbit coupling a gap in r²SCAN+rVV10 is usually too narrow, unless the bands are inverted, so it needn't be nearer the real one than the gap without."], "caution": "Some of these results are doubtful; see the notes after them.", "structure": {"cell": {"a": 4.234, "c": 11.655}, "sites": [["K", "1a", 0, 0, 0], ["Na", "1b", "1/3", "2/3", 0.4968], ["Pb", "1c", "2/3", "1/3", 0.2971], ["Pb", "1c", "2/3", "1/3", 0.7618], ["As", "1a", 0, 0, 0.642], ["As", "1b", "1/3", "2/3", 0.179]], "relaxed_in": "r²SCAN+rVV10", "starting_structure": "a calculated one from the Open Quantum Materials Database"}, "values": {"r²SCAN_gap_without_the_coupling_eV": 0.49, "r²SCAN_gap_with_the_coupling_eV": 0.29, "valence_top_at": "near k = (0.04, 0.04, 0)", "conduction_bottom_at": "near k = (0.02, 0.02, 0)", "valence_spin_splitting_meV": 140, "conduction_spin_splitting_meV": 250, "conduction_spin_splitting_coefficient_α_eV_Å": 2.1}, "ground_state": {"method": "r²SCAN+rVV10", "program": "dft", "energy_above_hull_meV_per_atom": 2, "magnetic_order": "none"}, "notes_on_the_results": {"notes": ["In so narrow a gap the coupling may have inverted the bands, which this calculation doesn't check.", "Without the coupling, neither edge is a threefold level that lies clear of the other bands, so no split-off energy is given.", "Spins at the valence edge: the band's two branches lie 137 meV apart. The edge lies 0.124 Å⁻¹ from Γ, where time reversal makes them meet, and 423 meV higher than the band there. That is more than the splitting, so the edge has been moved by something else, and no linear coefficient describes it. Close to Γ the band's branches part by 2αk, with α of 0.49 eV Å across [0 0 1] and next to nothing along it, which doesn't count as the edge's.", "Spins at the conduction edge: the band's two branches lie 253 meV apart. The edge lies 0.062 Å⁻¹ from Γ, where time reversal makes them meet, and 73 meV lower than the band there. Near Γ they part by 2αk, with a linear coefficient α of 2.08 eV Å across [0 0 1] and next to nothing along it. The spins circle round the point at right angles to k, in Rashba's pattern. Their component along any one axis makes up at most 50% of their squared length, with each direction of k weighted by its splitting squared. Rashba's pattern makes up 100% of the spins' squared length, with the same weights."]}, "run_times": {"this_property": ["r²SCAN single point, 2 runs (6 atoms): 11 s (54 k-points) and 16 s (243 k-points) on 4 vCPUs (Intel Xeon).", "r²SCAN single point with band energies, 5 runs (6 atoms, 144 k-points): from 16 s (bands at 21 k-points) to 42 s (bands at 123 k-points) on 4 vCPUs (Intel Xeon), summing to 1.9 min.", "r²SCAN+SOC single point with band energies (6 atoms, 144 k-points, with a search for the band edges over many further k-points): 38 s on 16 vCPUs (Intel Xeon).", "Together these used 19 vCPU-minutes."]}}